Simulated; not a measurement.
{"formula": "CsPdHCl6", "space_group": "P-1", "property": "spin–orbit splittings at the band edges", "method": {"name": "r²SCAN with spin–orbit coupling", "program": "dft", "known_error": "In our tests on 11 semiconductors with no atom heavier than tellurium, r²SCAN's split-off energies were typically 5% under the measured ones (in Carrier and Wei, arXiv:cond-mat/0403409), while its gaps are usually too narrow, and its spin splittings have had only one test against measurement (Sakano et al., arXiv:1205.3005)."}, "notes": ["The bands, and so the gap, were made self-consistent with spin–orbit coupling, with no atom moved.", "The crystal has an inversion, which with time reversal keeps every level twofold, so no band's spins are split.", "Coordinates of k are in the reciprocal axes of the conventional cell.", "The remaining notes are on the crystal's structure and ground state.", "In our tests on compounds of Rh, Ir, Pd, Pt or Au with oxygen or a halogen, the gap in r²SCAN+rVV10 was typically 30 to 50% narrower than HSE06's, which may itself be too wide."], "caution": "The crystal's structure or ground state is in some doubt; see the notes after the results.", "structure": {"cell": {"a": 5.938, "b": 6.181, "c": 6.386, "alpha": 77.5, "beta": 77.07, "gamma": 92.42}, "sites": [["Cs", "1a", 0, 0, 0], ["Pd", "1h", 0.5, 0.5, 0.5], ["H", "1g", 0, 0.5, 0.5], ["Cl", "2i", 0.2732, 0.5528, 0.8291], ["Cl", "2i", 0.1736, 0.3313, 0.4314], ["Cl", "2i", 0.42, 0.8431, 0.3101]], "relaxed_in": "r²SCAN+rVV10", "starting_structure": "a calculated one from the Alexandria database"}, "values": {"r²SCAN_gap_without_the_coupling_eV": 1.26, "r²SCAN_gap_with_the_coupling_eV": 1.26, "valence_top_at": "near k = (−0.16, 0.51, 0.03)", "conduction_bottom_at": "near k = (0.33, −0.42, 0.33)", "valence_spin_splitting_meV": 0, "valence_spin_splitting_coefficient_α_eV_Å": 0, "conduction_spin_splitting_meV": 0, "conduction_spin_splitting_coefficient_α_eV_Å": 0}, "ground_state": {"method": "r²SCAN+rVV10", "program": "dft", "energy_above_hull_meV_per_atom": 45, "magnetic_order": "none"}, "notes_on_the_results": {"notes": ["Without the coupling, neither edge is a threefold level that lies clear of the other bands, so no split-off energy is given.", "The remaining notes are on the crystal's structure and ground state.", "The crystal's relaxation moved far from the starting structure."]}, "run_times": {"this_property": ["r²SCAN single point (9 atoms, 48 k-points): 7 s on 4 vCPUs (AMD EPYC).", "r²SCAN single point (9 atoms, 180 k-points): 11 s on 16 vCPUs (Intel Xeon).", "r²SCAN single point with band energies (9 atoms, 48 k-points, bands at 181 k-points): 8 s on 16 vCPUs (Intel Xeon).", "r²SCAN single point with band energies, 2 runs (9 atoms, 48 k-points): 18 s (bands at 53 k-points) and 19 s (bands at 30 k-points) on 4 vCPUs (Intel Xeon).", "r²SCAN+SOC single point with band energies (9 atoms, 48 k-points, with a search for the band edges over many further k-points): 15 s on 16 vCPUs (Intel Xeon).", "Together these used 12 vCPU-minutes."]}}